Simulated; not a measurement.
{"formula": "In2PoSe2", "space_group": "I4_1md", "property": "relaxed structure and formation energy", "method": {"name": "r²SCAN+rVV10", "program": "our DFT code", "known_error": "On compounds with a large volume per atom in our tests, it missed measured formation enthalpies by 0.06 eV per atom and volumes by 1.7% on average."}, "notes": ["A learned potential took the relaxation's first steps, and DFT finished it. No distortion of lower symmetry was looked for, except any that an order of spins or orbitals brings, so the crystal may be unstable against one.", "The values with spin–orbit coupling rest on a further run, with no atom moved. All the others leave it out. In our tests on six compounds, our DFT code and VASP differed by 0.01 eV per atom on average in the coupling's effect on the formation energy.", "The hull is built from a list of measured and predicted phases of these elements, in the same method. Most of those were relaxed by a learned potential and then loosely by DFT, which in a few left the potential's cell as it was.", "Without spin–orbit coupling, which lowers free atoms of Tl, Pb, Bi and Po, the cohesive energy is too high.", "The density takes Po's mass number as 209.", "Our list of phases has no other structure of this formula, so none was compared.", "Nearly all the compounds of Po from which the hull is built are copies of like elements' compounds, so a missing competing phase is likelier than usual.", "Polonium has no stable isotope, so this crystal is radioactive.", "Without spin–orbit coupling, the gap in r²SCAN+rVV10 of a compound of Pb, Bi or Po can be far wider than the real one, as it is in PbTe and Bi₂Te₃.", "With spin–orbit coupling a gap in r²SCAN+rVV10 is usually too narrow, so it needn't be nearer the real one than the gap without."], "values": {"formation_energy_eV_per_atom": -0.537, "energy_above_hull_meV_per_atom": 1, "cohesive_energy_eV_per_atom": 3.17, "band_gap_eV": 1.43, "gap_is_direct": true, "least_direct_gap_eV": 1.43, "density_g_per_cm3": 5.81, "volume_Å3_per_atom": 34.08, "magnetic_order": "none", "formation_energy_with_spin_orbit_eV_per_atom": -0.519, "band_gap_with_spin_orbit_eV": 1.08, "least_direct_gap_with_spin_orbit_eV": 1.09, "dimensions_of_bonding": 3, "is_polar": true, "nearest_neighbours_Å": {"In–Se": 2.6, "In–Po": 2.83}, "neighbours": {"In": "3 Se (1 at 2.60 and 2 at 2.66 Å) and 1 Po at 2.83 Å [InSe₃, with angles of 95 and 97°]", "Po": "2 In at 2.83 Å (97° apart)", "Se": "3 In (1 at 2.60 and 2 at 2.66 Å)"}, "shortest_distances_of_other_pairs_Å": {"In–In": 3.55}, "lowest_mixture_of_other_formulas": [{"formula": "In2Se3", "space_group": "I4_1/amd", "share_of_atoms": 0.4, "formation_energy_eV_per_atom": -0.674, "structure_is_by_analogy": true}, {"formula": "InSe", "space_group": "R3m", "share_of_atoms": 0.32, "formation_energy_eV_per_atom": -0.654, "structure_is_from": "the Materials Project"}, {"formula": "In2Po5", "space_group": "C2/m", "share_of_atoms": 0.28, "formation_energy_eV_per_atom": -0.21, "structure_is_by_analogy": true}], "energy_above_that_mixture_meV_per_atom": 1}, "structure": {"cell": {"a": 7.775, "c": 11.278}, "sites": [["In", "8b", 0, 0.2285, 0], ["Po", "4a", 0, 0, 0.5835], ["Se", "8b", 0, 0.2477, 0.2299]], "relaxed_in": "r²SCAN+rVV10", "before_relaxation": {"source": "a guess, made by putting other elements into another crystal's structure, with its cell estimated from like compounds, by learned potentials and a fit to DFT's volumes", "space_group": "I4_1md", "cell": {"a": 7.826, "c": 11.714}, "sites": [["In", "8b", 0, 0.2269, 0], ["Po", "4a", 0, 0, 0.5927], ["Se", "8b", 0, 0.2486, 0.2233]]}}, "notes_on_the_results": {"notes": ["Through its 3 Se, In shares an edge with 1 In, and corners with 4 In (In–Se–In 97°). That count leaves out Po.", "The formation energy is relative to fcc In, simple cubic Po and trigonal Se.", "The relaxed crystal is itself among the listed phases, one built by analogy with a form of Ga₂TeSe₂.", "No moments survive from a start with parallel spins.", "The band gap is direct, at Γ."]}, "run_times": {"relaxation_and_ground_state": ["The learned potential PET-MAD, first guess at the structure, which DFT may not use (10 atoms): 11 s on 4 vCPUs (AMD EPYC).", "Our DFT code, r²SCAN+rVV10 single point, 3 runs (10 atoms): from 43 s (16 k-points) to 1.7 min (3×3×3 k-mesh, spin-polarised) on 4 vCPUs (Intel Xeon), summing to 3.4 min.", "Our DFT code, r²SCAN+rVV10 relaxation (10 atoms, 3×3×3 k-mesh, 12 steps): 8.1 min on 4 vCPUs (Intel Xeon).", "Our DFT code, r²SCAN+rVV10 single point with band energies, 2 runs (10 atoms, 3×3×3 k-mesh): 48 s (bands at 3 k-points) and 92 s (bands at 42 k-points) on 4 vCPUs (Intel Xeon).", "Our DFT code, r²SCAN+rVV10+SOC single point with band energies, 2 runs (10 atoms, 16 k-points): 57 s (bands at 8 k-points) and 5.1 min (with a search for the band edges over many further k-points) on 16 vCPUs (Intel Xeon).", "Together these used 2.5 vCPU-hours."]}}